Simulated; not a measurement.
{"formula": "Sc2Mg2CuAgAu2", "space_group": "P-4m2", "property": "surface energy and work function", "of": {"face": "(0 0 1)", "termination": "half a plane of AgAu, with ScMg at 1.70 Å beneath it as cut"}, "method": {"name": "r²SCAN on a slab", "program": "dft", "known_error": "In our r²SCAN tests, work functions were 0.2 eV too low on average and up to 0.7 (37 faces of 16 crystals), and five elements' mean surface energies within 21% of measurement; compounds' are untested."}, "notes": ["The surface stress is rough: in our test on one face of a metal, it went from 0.8 to 1.9 N/m with the mesh and the thickness.", "The cut leaves half of one plane on each side, and a face that ends in a whole plane can have very different values.", "The cut breaks 13.9 Ag–Au (3.29 to 3.31 Å), 9.3 Mg–Ag (2.87 Å), 9.3 Mg–Au (2.87 Å), 9.3 Sc–Ag (2.89 Å), 9.3 Sc–Au (2.89 Å) and 4.6 Cu–Au (3.31 Å) bonds per nm², for the two new faces together.", "The slab is bare and stoichiometric. A learned potential (PET-OMat) chose its cut and starting positions, from which r²SCAN relaxed it. A reconstruction may have been missed, and no other thickness was tried.", "The values leave out spin–orbit coupling."], "values": {"surface_energy_J_per_m2": 1.39, "work_function_eV": 4.05, "tensile_surface_stress_averaged_over_directions_N_per_m": 1.2, "outer_atoms_move_out_from_slab_middle_A": {"Ag": 0.06, "Au": -0.2}}, "structure": {"cell": {"a": 4.65, "c": 6.613}, "sites": [["Sc", "2g", 0, 0.5, 0.2407], ["Mg", "2g", 0, 0.5, 0.7545], ["Cu", "1a", 0, 0, 0], ["Ag", "1c", 0.5, 0.5, 0.5], ["Au", "1b", 0.5, 0.5, 0], ["Au", "1d", 0, 0, 0.5]], "relaxed_in": "r²SCAN", "starting_structure": "a calculated one from the Open Quantum Materials Database", "slab": {"atoms": 32, "thickness_A": 13.2, "surface_cell": {"a": 6.58, "b": 6.58, "gamma": 90.0}}}, "ground_state": {"method": "r²SCAN", "program": "dft", "energy_above_hull_meV_per_atom": 16, "magnetic_order": "none"}, "notes_on_the_results": {"notes": ["Another cut of this face gives 1.34 J/m², as the mean of its two sides."]}, "run_times": {"this_property": ["The learned potential PET-OMat, first guess at the structure, which DFT may not use (8 atoms): 8 s on 4 vCPUs (AMD EPYC).", "The learned potential PET-OMat, screening and relaxations of candidate slabs, 4 runs (at most 112 atoms): from 22 s (1 face) to 3.2 min (13 faces) on 16 vCPUs (AMD EPYC), summing to 4.7 min.", "r²SCAN relaxation in a fixed cell, 5 runs (cell with vacuum): from 31 s (16 atoms, 64 k-points, 4 steps) to 2.0 min (32 atoms, 36 k-points, 4 steps) on 16 vCPUs (Intel Xeon), summing to 6.4 min.", "r²SCAN single point, 7 runs: from 24 s (16 atoms, 144 k-points, cell with vacuum) to 3.4 min (48 atoms, 42 k-points, cell with vacuum) on 16 vCPUs (Intel Xeon), summing to 11 min.", "r²SCAN single point, 3 runs (8 atoms): from 77 s to 3.2 min (both of those: 1,512 k-points) on 4 vCPUs (Intel Xeon), summing to 5.9 min.", "Together these used 6.3 vCPU-hours.", "These runs were for 5 cuts of its faces together."]}}